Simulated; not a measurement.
{"formula": "Ba2Ga3Al4Ge", "space_group": "P-4m2", "property": "plasma frequency and Fermi velocity", "method": {"name": "r²SCAN", "program": "The DFT code and BoltzTraP2 26.3.1", "known_error": "In our tests on 28 metals, its plasma frequencies missed the measured ones by 13% in the median and were mostly too high, most of all in the magnets Fe and FeSn, at 1.7 and 2.6 times the measured."}, "notes": ["BoltzTraP2 interpolated the bands from 1470 irreducible k-points. The sums over the Fermi surface are at 300 K, without spin–orbit coupling. The plasma frequency is Drude's, unscreened. All electrons are taken to have one mean free path λ, which isn't calculated. Correlations that make electrons heavier are left out."], "structure": {"cell": {"a": 4.598, "c": 10.766}, "sites": [["Ba", "2g", 0, 0.5, 0.2469], ["Ga", "1a", 0, 0, 0], ["Ga", "2g", 0, 0.5, 0.6311], ["Al", "1c", 0.5, 0.5, 0.5], ["Al", "1d", 0, 0, 0.5], ["Al", "2g", 0, 0.5, 0.8763], ["Ge", "1b", 0.5, 0.5, 0]], "relaxed_in": "r²SCAN", "starting_structure": "a calculated one from the Alexandria database"}, "values": {"plasma_frequency_eV": 4.5, "rms_fermi_velocity_1e5_m_per_s": 8.63, "resistivity_times_mean_free_path_1e-16_ohm_m2": 23.2, "lowest_plasma_frequency_eV": 1.72, "highest_plasma_frequency_eV": 5.37, "resistivity_times_mean_free_path_along_best_axis_1e-16_ohm_m2": 16.8, "resistivity_times_mean_free_path_along_worst_axis_1e-16_ohm_m2": 101}, "ground_state": {"method": "r²SCAN", "program": "dft", "energy_above_hull_meV_per_atom": 38, "magnetic_order": "none"}, "notes_on_the_results": {"notes": ["The plasma frequency is 5.37 eV in the ab plane and 1.72 along c, with a root mean square of 4.50. On their own k-mesh, these sums have 0.24 states per eV and atom at the Fermi level.", "The resistivity times λ is 16.8 × 10⁻¹⁶ Ω m² in the ab plane and 101 along c, with a harmonic mean of 23.2."]}, "run_times": {"this_property": ["r²SCAN single point with band energies (10 atoms, 196 k-points, bands at 40 k-points): 14 s on 4 vCPUs (AMD EPYC).", "r²SCAN single point with band energies, 8 runs (10 atoms, 196 k-points): from 9 s (bands at 105 k-points) to 38 s (bands at 1,470 k-points) on 16 vCPUs (AMD EPYC), summing to 2.5 min.", "BoltzTraP2, band interpolation and Boltzmann transport, 5 runs (10 atoms, 5 bands): from 5 s (40 irreducible k-points) to 19 s (1,470 irreducible k-points) on 4 vCPUs (AMD EPYC), summing to 44 s.", "Together these used 43 vCPU-minutes."]}}